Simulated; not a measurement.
{"formula": "Ba2InIrO6", "space_group": "C2/m", "property": "dielectric response", "method": {"name": "PBEsol+U (U = 2.5 eV on Ir) perturbation theory, at 0 K, in its magnetic order", "program": "dft", "known_error": "In our tests of PBEsol on magnetic insulators, nearly all with a U, the electronic permittivity was typically 17% above the measured one (17 crystals, whose mean errors ran from 5 to 40%), and the static one typically 15% off, mostly too high, and at worst by about 43% (19, many measured at room temperature), but no tested crystal had a moment on a 4d or 5d metal."}, "notes": ["The indices and the reflectance, at normal incidence, hold well below the gap and above the vibrations, and the polarisability is by Clausius and Mossotti's relation. A single permittivity is a mean over directions, and the single index and the reflectance follow from the mean electronic permittivity. The principal indices are listed lowest first, and the birefringence is their spread.", "Tensors have x along a and y in the plane of a and b, and a Born tensor is that of the atom at its site's listed position, with a row for each direction of the field. An element's sites are numbered in the structure's order.", "The listed frequencies are harmonic, at Γ and transverse, with each degenerate set given once, and a negative one is imaginary. Stability away from Γ wasn't calculated.", "The remaining notes are on the crystal's structure and ground state.", "A real form can lie above another if it is made at high pressure or temperature. DFT can also misrank two forms, as r²SCAN puts rutile above anatase, and hcp Co above bcc.", "With spin–orbit coupling a gap in r²SCAN is usually too narrow, so it needn't be nearer the real one than the gap without.", "The magnetic orders were compared without spin–orbit coupling, which is strong on Ir, and can change which is lowest.", "r²SCAN can choose the wrong magnetic order, or give one to a crystal that really has none."], "caution": "Some of these results are doubtful; see the notes after them.", "structure": {"cell": {"a": 10.168, "b": 5.855, "c": 14.577, "beta": 90.35}, "sites": [["Ba", "4i", 0.0037, 0, 0.758], ["Ba", "4i", 0.3327, 0, 0.9085], ["Ba", "4i", 0.3412, 0, 0.5999], ["In", "2a", 0, 0, 0], ["In", "4i", 0.325, 0, 0.3513], ["Ir", "2c", 0, 0, 0.5], ["Ir", "4i", 0.3354, 0, 0.1587], ["O", "4i", 0.1304, 0, 0.3994], ["O", "4i", 0.1779, 0, 0.0791], ["O", "4i", 0.4843, 0, 0.2492], ["O", "8j", 0.0796, 0.2578, 0.9131], ["O", "8j", 0.1021, 0.2384, 0.5626], ["O", "8j", 0.2435, 0.2682, 0.7597]], "relaxed_in": "r²SCAN", "starting_structure": "a measured one from the Crystallography Open Database"}, "values": {"static_permittivity": null, "electronic_permittivity": 9.9, "ionic_permittivity": null, "refractive_index": 3.15, "principal_refractive_indices": [2.887, 2.964, 3.547], "birefringence": 0.66, "reflectance_below_the_gap": 0.268, "electronic_polarisability_Å3_per_formula_unit": 25.4, "static_permittivity_tensor": null, "electronic_permittivity_tensor": [[8.63, 0, 1.08], [0, 8.78, 0], [1.08, 0, 12.3]], "born_charges_e": [{"site": "Ba1", "mean": 2.85, "tensor": [[2.81, 0, 0.31], [0, 2.8, 0], [0.29, 0, 2.96]]}, {"site": "Ba2", "mean": 2.55, "tensor": [[2.82, 0, 0.13], [0, 2.76, 0], [-0.06, 0, 2.06]]}, {"site": "Ba3", "mean": 3.17, "tensor": [[3.03, 0, -0.08], [0, 3.09, 0], [0.14, 0, 3.4]]}, {"site": "In1", "mean": 4.54, "tensor": [[4.97, 0, -0.08], [0, 5.18, 0], [0.07, 0, 3.48]]}, {"site": "In2", "mean": 3.99, "tensor": [[3.39, 0, 0.15], [0, 3.35, 0], [-0.19, 0, 5.23]]}, {"site": "Ir1", "mean": 5.8, "tensor": [[5.34, 0, -0.41], [0, 6.07, 0], [1.6, 0, 6.0]]}, {"site": "Ir2", "mean": 4.53, "tensor": [[4.8, 0, -0.15], [0, 4.86, 0], [-0.25, 0, 3.92]]}, {"site": "O1", "mean": -2.62, "tensor": [[-2.73, 0, 1.38], [0, -1.64, 0], [1.63, 0, -3.48]]}, {"site": "O2", "mean": -2.33, "tensor": [[-3.25, 0, -1.46], [0, -2.14, 0], [-0.96, 0, -1.61]]}, {"site": "O3", "mean": -2.23, "tensor": [[-2.13, 0, -0.9], [0, -1.83, 0], [-0.85, 0, -2.74]]}, {"site": "O4", "mean": -2.49, "tensor": [[-2.53, -0.56, 0.7], [-0.89, -3.19, 1.22], [0.54, 0.53, -1.75]]}, {"site": "O5", "mean": -2.8, "tensor": [[-2.45, -1.0, -0.78], [-1.22, -3.14, -0.81], [-1.29, -1.09, -2.81]]}, {"site": "O6", "mean": -2.25, "tensor": [[-1.96, 0.28, 0.5], [0.26, -2.1, -0.52], [0.47, -0.49, -2.68]]}], "infrared_active_frequencies_cm-1": [31, 41, 68, 81, 82, 90, 101, 105, 107, 110, 113, 119, 141, 142, 152, 176, 178, 185, 196, 201, 205, 206, 215, 222, 226, 248, 269, 280, 299, 315, 326, 327, 348, 349, 407, 451, 498, 513, 569, 572, 580, 587, 595, 663, 678], "permittivity_that_each_adds": null, "other_optical_frequencies_cm-1": [-89, 23, 46, 55, 63, 64, 82, 82, 84, 88, 100, 108, 115, 122, 123, 132, 142, 174, 179, 194, 195, 240, 272, 274, 284, 306, 312, 313, 332, 332, 353, 380, 437, 479, 494, 515, 527, 538, 592, 633, 728, 760], "highest_polar_longitudinal_frequency_cm-1": 694}, "ground_state": {"method": "r²SCAN", "program": "dft", "energy_above_hull_meV_per_atom": 16, "magnetic_order": "ferromagnetic"}, "notes_on_the_results": {"notes": ["In r²SCAN the gap is under 0.3 eV, so the crystal was relaxed again in PBEsol+U, with a U of 2.5 eV on Ir. These results are for that crystal, and the structure that is given is the one from which it began. The new cell is 1.5% smaller, and its gap on the k-mesh is 0.31 eV.", "The least direct gap is only 0.32 eV in PBEsol+U, whose gaps are usually too narrow, so the electronic permittivity and the figures that grow with it may be too large. In our tests r²SCAN's ε∞ was 7% above measurement in GaAs, but 29% in Cu₂O, whose band edge has d states.", "The static permittivity is too unsure to count as a result. A vibration at Γ is imaginary, at 89i cm⁻¹, so in PBEsol+U the crystal would distort, unless zero-point motion or heat holds it. The ions' response holds only at a minimum. Moving the atoms along the vibration at 89i cm⁻¹ would lower the space group to P-1. As calculated, the static permittivity would be 38.8 along b, and from 27.0 to 31.4 in the plane of a and c, with a mean of 32.4.", "The lowest optical vibration's kinetic energy is 96% O, and the highest one's 98% O.", "By site, the lowest vibration's kinetic energy is 51% O5 and 43% O1.", "Spin–orbit coupling closes the gap in r²SCAN, so these values, which leave it out, may be far off.", "With so narrow a gap the electronic permittivity can be far off.", "The structure's symmetry forbids piezoelectricity.", "A separate calculation in HSE06, on the structure that is given, gave a mean electronic permittivity of 5.25. HSE06 was usually the nearer to measurement in our tests on magnets, so this record's electronic permittivity and indices may be too high by more than its known error says. But with so narrow a gap HSE06's can be far off too.", "The remaining notes are on the crystal's structure and ground state.", "The crystal's relaxation began in space group P-3m1 with 30 atoms in the primitive cell, and didn't keep that symmetry.", "The crystal lies 16 meV per atom above another structure of this formula, one from Alexandria in space group Fm-3m.", "Without a U, the gap in r²SCAN of a compound with moments on an open d shell can be several times too narrow.", "By the formula's charges, its Ir has four 5d electrons, and in an octahedron spin–orbit coupling usually leaves such an ion with no moment (J = 0). So the real crystal may well have no moments on Ir, and no order of them. In our tests K₂OsBr₆ and Ba₂YIrO₆ kept their moments even with the coupling, though both are really non-magnetic (Warzanowski et al., doi:10.1103/PhysRevB.108.125120, 2023; and Hammerath et al., arXiv:1707.06027, 2017)."]}, "run_times": {"this_property": ["PBEsol+U single point, 9 runs (spin-polarised): from 23 s (60 atoms, 15 k-points) to 85 s (60 atoms, 64 k-points) on 16 vCPUs (AMD EPYC), summing to 6.9 min.", "PBEsol+U search for the lowest filling of the orbitals (60 atoms, 6 k-points, spin-polarised, light settings): 15 min on 16 vCPUs (AMD EPYC).", "PBEsol+U relaxation (60 atoms, 25 k-points, spin-polarised, 6 steps): 70 s on 16 vCPUs (AMD EPYC).", "PBEsol+U single point with band energies, 2 runs (30 atoms, 120 k-points, spin-polarised): 42 s (bands at 47 k-points) and 51 s (bands at 106 k-points) on 16 vCPUs (AMD EPYC).", "PBEsol+U DFPT Γ-point phonons, permittivity and Born charges with their ground state (30 atoms, 120 k-points, further k-points of its own for the field's response, spin-polarised): 33 min on 16 vCPUs (AMD EPYC).", "Together these used 15 vCPU-hours."]}}